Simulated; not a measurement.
{"formula": "KCuVBr5", "space_group": "C2/c", "property": "magnetic ordering temperature, exchange couplings and magnons", "method": {"name": "r²SCAN+U+rVV10 (U = 1 eV on V) fit to collinear orders' energies, with a classical Monte Carlo", "program": "The DFT code and UppASD 6.0.2", "known_error": "On oxides and fluorides with a U it was mostly too low, and came within a quarter of the measured ordering temperature for 7 of 9 in our first test but only 1 of 11 in a second, where it gave 0.1 to 2 times the measured one, and it was far too high for a ferromagnetic iodide."}, "notes": ["The couplings are from the energies of collinear orders, with the relaxed crystal held. 14 runs were made, in cells of up to 32 atoms. The k-meshes have 24 to 45 points.", "The Curie–Weiss temperature is much rougher than an ordering temperature, and can have the wrong sign where couplings compete.", "A coupling's neighbours are the number of such pairs that an atom of its first site has, on average.", "With the same couplings, quantum spins S would have mean-field and Curie–Weiss temperatures (S + 1)/S times as large as these classical ones.", "With a U the couplings and magnons may still be too strong. Classical spins order too low, which can hide that in the temperature.", "The remaining notes are on the crystal's structure and ground state.", "r²SCAN binds monovalent Cu in halides too weakly against divalent Cu and the metal, by 0.3 to 0.5 eV for each Cu atom in our tests against measurement. So it makes the real CuCl, CuBr and CuI unstable, and halides with less Cu too stable.", "In our tests on five chlorides and bromides, the gap in r²SCAN with a U was up to 1.5 eV too narrow.", "r²SCAN+U+rVV10 can choose the wrong magnetic order, or give one to a crystal that really has none."], "caution": "Some of these results are doubtful; see the notes after them.", "structure": {"cell": {"a": 8.526, "b": 11.577, "c": 9.582, "beta": 110.4}, "sites": [["K", "4e", 0, 0.3574, 0.25], ["Cu", "4e", 0, 0.6821, 0.25], ["V", "4a", 0, 0, 0], ["Br", "4e", 0, 0.0807, 0.25], ["Br", "8f", 0.1127, 0.1976, 0.6028], ["Br", "8f", 0.1984, 0.427, 0.9524]], "relaxed_in": "r²SCAN+U+rVV10 (U = 1 eV on V)", "starting_structure": "a calculated one from the Alexandria database"}, "values": {"curie_temperature_K": 33, "mean_field_temperature_K": 41, "curie_weiss_temperature_K": 41, "model_keeps_the_order": true, "magnon_bandwidth_meV": 16, "spin_wave_stiffness_meV_Å2": 81, "exchange_stiffness_pJ_per_m": 0.29, "mean_spins_with_what_they_induce_μB": {"V": 2.0}, "chief_couplings": [{"pair": "V–V", "distance_Å": 4.79, "neighbours": 2, "J_meV": 0.89}, {"pair": "V–V", "distance_Å": 7.19, "neighbours": 2, "J_meV": 0.87}, {"pair": "V–V", "distance_Å": 7.19, "neighbours": 2, "J_meV": 0.73}, {"pair": "V–V", "distance_Å": 7.77, "neighbours": 4, "J_meV": 1.14}, {"pair": "V–V", "distance_Å": 8.2, "neighbours": 2, "J_meV": 0.57}]}, "ground_state": {"method": "r²SCAN+U+rVV10", "program": "dft", "energy_above_hull_meV_per_atom": 38, "magnetic_order": "ferromagnetic"}, "notes_on_the_results": {"notes": ["They are fitted to E = −Σ J e·e over pairs of unit vectors, so a positive J favours parallel spins. There are 6 couplings, out to 8.5 Å, which take in those of longer bonds. Of the couplings, 1 is too small to tell from none, and taken as none. The fit misses the energies by 0.22 meV per spin, where those energies span 7.8 meV per spin. So large a misfit could hide weak couplings that matter, so the results are rough.", "All of one atom's couplings add up to: V +10.7 meV.", "In the model this order is stable against every small turn, so no spiral, canting or other order lies lower.", "The magnons are from linear spin-wave theory without anisotropy. Their stiffness is the geometric mean of three principal values that run from 37 to 130 meV Å²."]}, "run_times": {"this_property": ["r²SCAN+U+rVV10 single point, 14 runs (spin-polarised): from 18 s (16 atoms, 45 k-points) to 1.9 min (32 atoms, 24 k-points) on 16 vCPUs, summing to 14 min.", "UppASD, classical Heisenberg Monte Carlo temperature scan with the model's ground state and spin waves (2 spins and 12 couplings per cell, supercells of some thousands of spins): 21 s on 16 vCPUs (AMD EPYC).", "Together these used 3.8 vCPU-hours."]}}